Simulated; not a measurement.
{"formula": "Mg5TeSe4", "space_group": "P3m1", "property": "band gap", "method": {"name": "HSE06, without phonons or spin–orbit coupling, but for the values that name the coupling", "program": "dft", "known_error": "In our tests on 150 semiconductors to which it gave 1 to 4 eV, HSE06 missed the measured gap by 0.3 eV on average, and was up to about 1 eV too narrow in ionic ones."}, "notes": ["The change that spin–orbit coupling makes to the gap is from HSE06 made self-consistent with it.", "In our tests on 16 gaps under 4 eV, HSE06 with the coupling was 0.2 eV narrower than measured on average, and it can be 1 eV narrower in an ionic crystal."], "values": {"band_gap_eV": 2.41, "gap_type": "direct", "valence_top_at": "Γ", "conduction_bottom_at": "Γ", "least_direct_gap_eV": 2.41, "band_gap_with_spin_orbit_eV": 2.12, "least_direct_gap_with_spin_orbit_eV": 2.12}, "structure": {"cell": {"a": 4.278, "c": 34.588}, "sites": [["Mg", "1a", 0, 0, 0], ["Mg", "1a", 0, 0, 0.1933], ["Mg", "1a", 0, 0, 0.3869], ["Mg", "1a", 0, 0, 0.5804], ["Mg", "1a", 0, 0, 0.7903], ["Mg", "1b", "1/3", "2/3", 0.0966], ["Mg", "1b", "1/3", "2/3", 0.2901], ["Mg", "1b", "1/3", "2/3", 0.4837], ["Mg", "1b", "1/3", "2/3", 0.6772], ["Mg", "1b", "1/3", "2/3", 0.8869], ["Te", "1a", 0, 0, 0.7096], ["Te", "1a", 0, 0, 0.9193], ["Se", "1a", 0, 0, 0.119], ["Se", "1a", 0, 0, 0.3125], ["Se", "1a", 0, 0, 0.5061], ["Se", "1b", "1/3", "2/3", 0.0222], ["Se", "1b", "1/3", "2/3", 0.2158], ["Se", "1b", "1/3", "2/3", 0.4093], ["Se", "1b", "1/3", "2/3", 0.6029], ["Se", "1b", "1/3", "2/3", 0.8126]], "relaxed_in": "r²SCAN+rVV10", "starting_structure": "a calculated one from the Alexandria database"}, "ground_state": {"method": "r²SCAN+rVV10", "program": "dft", "energy_above_hull_meV_per_atom": 31, "band_gap_eV": 2.12, "band_gap_with_spin_orbit_eV": 1.85, "magnetic_order": "none"}, "run_times": {"this_property": ["HSE06 single point with band energies, 2 runs (20 atoms): 76 s (16 k-points, bands at 2 k-points) and 2.1 min (27 k-points, bands at 1 k-point) on 16 vCPUs (AMD EPYC).", "HSE06+SOC single point with band energies (20 atoms, 16 k-points, bands at 2 k-points): 23 min on 8 vCPUs (AMD EPYC).", "Together these used 4.0 vCPU-hours."]}}